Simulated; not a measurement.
{"formula": "Sn2SiS4", "space_group": "Cm", "property": "Bader charges", "method": {"name": "r²SCAN+rVV10, with Bader's analysis of the density", "program": "our DFT code", "known_error": "In our tests on over 100 crystals, our DFT code's and VASP's mean charges of an element differed by 0.01 e in the median, and by about 0.3 e at most, in perchlorates, where our DFT code's match a calculation with all the electrons."}, "notes": ["A Bader charge is not an oxidation state: in a salt it's usually smaller, and in an alloy it also counts how the atoms share the space.", "Our own script averages the atoms' charges, and gives any maximum of the density on a bond between two like atoms of a non-metal or metalloid to those atoms.", "The values leave out spin–orbit coupling."], "caution": "The crystal's structure or ground state is in some doubt; see the notes after the results.", "values": {"mean_charges_e": {"Sn": 1.08, "Si": 2.67, "S": -1.21}, "mean_basin_volumes_Å3": {"Sn": 23.6, "Si": 5.8, "S": 29.4}}, "structure": {"cell": {"a": 8.311, "b": 7.556, "c": 5.852, "beta": 111.64}, "sites": [["Sn", "4b", 0, 0.2307, 0], ["Si", "2a", 0.4016, 0, 0.5425], ["S", "2a", 0.2609, 0, 0.7834], ["S", "2a", 0.6582, 0, 0.8257], ["S", "4b", 0.3585, 0.2442, 0.3571]], "relaxed_in": "r²SCAN+rVV10", "starting_structure": "a calculated one from the Alexandria database"}, "ground_state": {"method": "r²SCAN+rVV10", "program": "our DFT code", "energy_above_hull_meV_per_atom": 106, "magnetic_order": "none"}, "notes_on_the_results": {"notes": ["The remaining notes are on the crystal's structure and ground state.", "Another structure of this formula, one built by analogy with a form of Pb₂SiSe₄, in space group P2_1/c, lies 102 meV per atom below the crystal.", "At its size, the gap in r²SCAN+rVV10 is typically 20 to 40% too narrow, by our tests, and can be under half the real one."]}, "run_times": {"this_property": ["Our DFT code, r²SCAN+rVV10 single point with Bader charges (7 atoms, 245 k-points): 29 s on 4 vCPUs (Intel Xeon)."]}}